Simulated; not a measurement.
{"film": "Ni2Al3", "face": "Ni₂Al₃(10-11)", "precursor": "Ni(iPr-dad)2", "co_reactants": ["Al(C2H5)3"], "abbreviations": {"iPr-dad": "1,4-diisopropyl-1,4-diazabutadiene, C8H16N2"}, "about": "A calculated cycle of thermal atomic layer deposition (ALD), in growth on one face of the film itself, so it says nothing of nucleation on another material. Its values are calculated, and use a measurement only where they say so. The precursor and the process may never have been tried, and volatility wasn't calculated. * marks an adsorbed species, (g) a gas and (s) a solid. Formulas show which atoms are joined, and no multiple bonds.", "caveat": "In rev-vdW-DF2's tests of this slab with Cl, CO and an adatom, a finer k-mesh than the energies' moved an energy of adsorption by up to 0.01 eV (0.9%), a wider cell (where the site was the same) by 0.01 eV (0.9%), and more held layers by 0.04 eV (2.9%), where the percentages are of those energies' mean size.", "series": ["Thermal ALD on Ni₂Al₃(10-11) with Al(C2H5)3, in which the metal's precursor changes", "Thermal ALD on Ni₂Al₃(10-11) from Ni(iPr-dad)2, in which the co-reactant changes", "Thermal ALD from Ni(iPr-dad)2 and Al(C2H5)3, in which the film or its face changes"], "conditions": "Ni(iPr-dad)2 at 10 Pa for 2 s, then Al(C2H5)3 at 100 Pa for 10 s, each followed by 5 s in vacuum. Single Al(C2H5)3 units are in equilibrium with larger molecules, which are taken to land as such units with no barrier.", "method": {"slab": "The slab was cut from the crystal at rev-vdW-DF2's lattice (a = 4.023, c = 4.895 Å), and is 8.5 Å thick, with its lowest 56% of atoms held and Al outermost. In rev-vdW-DF2 it had the lowest surface energy of 27 endings of 9 low-index faces that aren't polar, each in its smallest cell, at chemical potentials midway between those of the film's equilibria with its two neighbouring solids.", "dft": "Plane-wave PAW DFT in our DFT code. Each adsorbed fragment and each step was calculated alone on a slab about 11 to 14 Å wide. Learned potentials proposed poses and paths, and rev-vdW-DF2 gave the structures and the adsorbates' harmonic vibrations. r²SCAN+rVV10, optB88-vdW and RPBE are single points on those. optB88-vdW is close kin to rev-vdW-DF2, so their agreement shows little. RPBE has no dispersion, and can leave a molecule unbound on those structures, which acts as a false barrier to its landing, so its kinetics means little for bulky precursors.", "network": "The steps were listed by rule: the loss of each ligand, the scissions of small fragments, chosen transfers of H and of ligands, and the ways to volatile products. A step outside that list may be faster. A metal complex or silane that any of our cycles doses is taken only in the pose in which it lands, even where a step makes it on the face. Some have a form that is lower by 0.2 to about 2 eV, so such a step can be far too slow. A larger ligand breaks down only by the one or two routes that a rough search with the learned potential PET-MAD found easiest, and takes H in one order. That choice matters: for one Ru precursor, adding other cycles' carbon fragments cut the growth 7 to 600 times, and the precursor's own deposition thousands of times. The co-reactant by itself runs on all this cycle's steps, which depend on the precursor's ligands, so its own deposit, and whether growth counts as self-limited, can differ greatly between cycles on one face.", "rates": "Harmonic transition-state theory, on the adsorbates' own modes less a saddle's lowest, with those under 50 cm⁻¹ raised to that, and ideal gases with their full entropy. There's no tunnelling, and equivalent paths count once. Diffusion and a molecule's landing in its adsorbed state are assumed to have no barrier. An atom joins or leaves a solid, with no barrier, as a bare adatom. On a flat face a lone one usually lies well above the solid, so the last ligand may leave more easily at a real step or island. A metal atom can also do so with one of the face's O, as at a kink, and in a further run with one halogen. Either can give etching, which may or may not be real. Where DFT's layers of a compound film's own elements, or of Al or Zn, gather into islands, atoms also pass straight between those and the solids, which can speed etching as well as growth, though a step's values are a lone adatom's. Other atoms first have to leave theirs.", "simulation": "Our own mean-field rate equations, with 15 sites a nm² and nothing fitted to measurements, ran from the clean face for up to 100 cycles. Residues can go on building up for thousands, so even a growth that isn't marked as still changing may later fall, or stop. By-products never return, one with a metal, Si or B but no C or H leaves no faster than its vapour pressure in that functional allows (where it isn't also a reactant, and the calculated solids and 100 Pa of O2 can make it up; RPBE's is often many powers of ten above the others', and can give false etching), and the face keeps its structure. In a cycle, residues stay on top and block the face, and a solid that their chemical potentials favour is only noted. The precursor was also run by itself, on the steps that all its cycles on this face share, and once more with its metal's carbides, nitrides, oxides and phosphides free to grow and one atomic layer of the film within reach. Any carbon of its own can also become graphite, with no barrier, in a third such run, and in no other. In those three its own O, and its N except on a nitride, are crowded as its other fragments are. No other solid has a surface of its own, so the model can miss the growth of an oxide that ends a real window. The cycles ended sooner only where they repeated exactly, or were very slow to integrate. Any others are marked as still changing if their deposit varied by over 5% plus 0.005 atoms a nm² in the last 30, unless they swing. A swing's mean can depend on the time steps. The metal and each calculated compound of the film's two elements can grow, with no barrier to nucleation or to mixing, though a bare metal atom reaches a compound only through its pure solid, and one atomic layer of the earlier film can react in each cycle, or in the whole of a reactant's run by itself. Many windows rest on that depth. Bare foreign adatoms that are under 1e-20 a site name no solid, unless the face also holds islands of them, or bare carbon chains.", "crowding": "A fragment's binding weakens as in DFT's layers of it, or of one with the same two or more atoms other than H, and steeply beyond the densest, which a small cell can make too sharp for a large ligand. Any other, and NH3, is raised by the layer's spreading pressure times its van der Waals footprint, and if it's volatile by at most its binding. Any attraction in DFT's layers is left out, unless single atoms gather into islands. A gas with a calculated vapour pressure counts as volatile above 1e-4 Pa, a sharp switch that can itself start or stop the growth. Only this cycle's own layers lend their curves, so another cycle on this face may crowd the same fragment differently. A molecule that may lie on top of the layer takes almost no room, so one that evaporates slowly can pile up past a layer. A metal complex's saddle is raised as its reactants are, and any other by the mean of its two sides. There are no hydrogen bonds between unlike species, so NH3 and H2O are hindered too much. In 5678 of our rev-vdW-DF2 calculations of a fragment or a saddle in a layer of another, made after this rule was chosen, the mean rise was 0.52 eV, and 0.80 eV by this rule, whose mean error was 0.50 eV (77% of the rises' mean size). 40% of those layers were of O, CO, Cl or F, and 75% on pure metals. A full layer can jam, since a step's products need their whole size in it, which can give a false lack of growth. Growth can be very sensitive to those sizes: making one residue 7% smaller cut one cycle's a hundredfold, and giving fragments that differ only in H their own sizes, in place of one, moved some onsets by over 200 K, in several functionals alike. The model also assumes that H crowds only H, that bare metal atoms crowd only each other, that a co-reactant's own O, N, halogen, Si, B, Al or Zn species crowd only each other (but for O beside a halide or oxide precursor), and that all the rest crowd each other. In DFT's layers those groups do crowd each other. The assumption stands in for a real layer's defects and for reactions on top of it, so the groups' amounts can add up to more than a real face holds. One further run has a single group. Where a layer was calculated in two cells, and its lone fragment binds more strongly in the wider one than in the narrower, that gain is left out, as is any smaller repulsion."}, "checks_against_measurements": ["This model missed our pass mark against published processes (70% of each outcome right, and temperatures within 50 K, better than guessing their median and 75% in order). So did an earlier version, whose cases guided its changes. It ran at its own doses, on flat faces, and is fitted to no case, but wasn't built blind to any. Growth counted, self-limited or not, at any temperature that the paper tried, unless one foreign solid stayed favoured. The figures are rev-vdW-DF2's. Its new cases are too few for a pass. Of 6 processes that grew the metal, it grew it in 3, but all of those are just old cases with one more dose. In 6 that grew an oxide or a nitride, it grew no metal, but nothing else either. For 7 precursors, its temperatures of decomposition were a mean 219 K from the published ones (42% of the absolute temperature; +162 K with its sign), or 120 K (23%; +40 K) if their carbon can become graphite, against 85 K for guessing their median. Many of the published ones are only upper bounds, and one is disputed. On the old cases, which are no test of the changes, it grew the metal in 19 of the 24 that did (RPBE in 4, and rev-vdW-DF2 in 2 if every adsorbate crowds every other), and wrongly in 3 of the 11 that didn't. It was off by 78 K (16%; +58 K) in 18 lowest reported temperatures of growth, against 47 K for guessing, and by 267 K (50%; +255 K) in 8 of decomposition, or 126 K (24%; +37 K) with graphite, against 86 K. Temperatures outside 50 to 650 °C count as those ends, and without graphite 9 of the 15 precursors didn't decompose below 650 °C. Most of the processes that grew the metal burn the ligands of Ru, Rh or Ir, and none confirms the model's growth from a chloride, or of a silicide or an aluminide.", "The model also missed our pass mark on published processes for Co, Cu, Ni, Pt, W and four nitrides, with no silicide or aluminide among them. They were listed beforehand, but the model was then changed after runs on closely related cycles, and a few weren't calculated. In rev-vdW-DF2 it grew the metal in 13 of 15 that did (7 if every adsorbate crowds every other, and 4 in RPBE), though two of those were only a Cu precursor's own decomposition. The count stayed at 13 until more of nitrogen's steps were added, which made it 14, but that came after these results had been seen, so the gain is no test. It grew the metal in just 2 of 12 more that had been set aside as poorer tests. It grew a conducting nitride in 2 of 10 that did, and only from 450 °C. Of 28 that gave an oxide, another nitride or nothing, it wrongly grew the conductor in 11 (4 with that crowding), and nothing in 14. With O₂ or O₃ as the only co-reactant, all 12 processes of Co, Cu, Ni and W really gave oxides, but it gave the metal in 7. It was off by a mean 122 K (23% of the absolute temperature; +89 K with its sign) in 11 lowest reported temperatures of growth, most of all on the nitrides, against 79 K for guessing their median. In 11 temperatures of decomposition, many only bounds and none on Cu or Ni, it was off by 264 K (51%; +264 K), or 135 K (26%; +84 K) with graphite, against 66 K. Those figures count as 650 °C the 2 that didn't grow below that, and the 7 that didn't decompose (1 with graphite).", "Against the tabulated enthalpies of 26 whole reactions of 12 precursors (halides, carbonyls and RuO₄), for each molecule of precursor, the mean absolute error was 1.57 eV (47% of the mean size) in rev-vdW-DF2, 1.59 (47%) in r²SCAN+rVV10, 1.94 (57%) in optB88-vdW and 1.76 (52%) in RPBE. Every one was too far uphill in every method, so the methods' spread doesn't show this error. VASP repeated three of them in all but RPBE, and was a further 0.05 to 0.36 eV uphill (2% to 13% of the error). In rev-vdW-DF2, 93 differences between them of over 0.3 eV (5.1 on average) were 15% off, and 95% had the right sign. So rev-vdW-DF2 missed our pass mark (0.5 eV and 15%). For 3 that burn two precursors' ligands, the mean absolute error was 5.53 eV (8.9% of the mean size) in rev-vdW-DF2, 4.46 (7.1%) in r²SCAN+rVV10, 5.67 (9.1%) in optB88-vdW and 4.88 (7.8%) in RPBE. So rev-vdW-DF2 missed our pass mark (the same).", "Against 15 barriers of small molecules on Ru, Rh, Ir and NiAl, derived from measurements (three are those of functionals that match molecular beams, one of them RPBE), the mean absolute error was 0.41 eV (46% of the mean size) in rev-vdW-DF2, 0.50 (55%) in r²SCAN+rVV10, 0.35 (39%) in optB88-vdW and 0.16 (18%) in RPBE. On average rev-vdW-DF2 put the 7 from the gas 0.56 eV (77%) too low, the 5 splittings on the surface 0.29 eV (31%) too low and the 3 recombinations 0.28 eV (22%) too high. In rev-vdW-DF2, 29 differences between them of over 0.2 eV (0.87 on average) were 58% off, and 86% had the right sign. So rev-vdW-DF2 missed our pass mark (0.2 eV and 25%, with differences under 50% off and 85% right in sign). RPBE met it. Trends between faces are barely tested. No measured case had a halogen, a precursor or a large ligand, or was on Mo or a silicide.", "Against 9 binding energies of H, O and small molecules on Ru, Rh and Ir, derived from measurements, the mean absolute error was 0.33 eV (29% of the mean size) in rev-vdW-DF2, 0.49 (43%) in r²SCAN+rVV10, 0.33 (29%) in optB88-vdW and 0.29 (25%) in RPBE. In rev-vdW-DF2, all of them were too strong. RPBE's error is mostly that of NH₃ and two alkanes, which it binds too weakly or not at all. In rev-vdW-DF2, 7 differences between them of over 0.2 eV (0.61 on average) were 25% off, and 100% had the right sign. So rev-vdW-DF2 missed our pass mark (0.2 eV and 25%, with differences under 50% off and 85% right in sign). Trends between faces are barely tested. No measured case had a halogen, a precursor or a large ligand, or was on Mo or a compound."], "this_network": {"fragments": 60, "steps": {"with a saddle": 84, "with no saddle on their lowest proposed path": 1, "with an estimated top": 1, "dropped, since a fragment of theirs falls apart by itself": 2}, "layers": 15}, "how_steps_are_given": "Each functional's list is the reaction energy and the barrier (electronic, in eV), and log10 of the rate constant per second at 200, 300 and 400 °C. All are for the bare face, and count from reactants that lie apart, so crowding changes them. A rate is the constant times each reactant's coverage, and a landing's is for one site at its dose's pressure. The bonds and the prefactor are rev-vdW-DF2's, and the prefactor goes with the electronic barrier at 300 °C. The lists of fastest steps rank only scissions, chosen transfers and desorption, and not additions or most other reverse steps, which may be faster.", "cycle": {"simulation": "rev-vdW-DF2's at 400 °C", "outcome": "the cycles deposit an excess of the co-reactant's metal, with solid AlN favoured; the co-reactant by itself, from the clean face, goes on depositing its own metal", "route": "A closed route for one unit of film, which doesn't run at any useful rate. It's pieced together from the commonest steps in any of that simulation's cycles, with a preference for taking up a co-reactant and for ordinary by-products.", "net": {"reaction": "2 Ni(iPr-dad)2(g) + 3 Al(C2H5)3(g) → Ni2Al3(s) + 8 CH3CCH(g) + 9 C2H4(g) + 8 HCN(g) + 33/2 H2(g)", "electronic energy, and free energy at 200, 300 and 400 °C with each gas at 1 bar, in eV": {"rev-vdW-DF2": [37.7, 6.84, 1.5, -3.84], "r²SCAN+rVV10": [41.15, 10.28, 4.94, -0.4], "optB88-vdW": [37.13, 6.26, 0.92, -4.42], "RPBE": [30.32, -5.89, -11.23]}, "by_other_methods": {"about": "Enthalpy at 298 K, partly from measurement. The gases and the solid's free atoms are in each method, in Gaussians, with rev-vdW-DF2's vibrations. The atoms condense by their elements' measured enthalpies of sublimation (CRC Handbook, 2000), and a compound forms from its elements in rev-vdW-DF2. It has no spin–orbit coupling, whose lowering of a heavy atom would put deposition further downhill. No rate or simulation uses it. Against the tabulated enthalpies of 12 reductions of gaseous halides and oxides by H₂, the mean absolute error was 0.46 eV (20% of the mean size) in ωB97M-V, 0.55 (23%) in ωB97M(2) and 0.35 (15%) in CCSD(T). So ωB97M-V missed our pass mark (0.5 eV and 15%). On the 26 reactions by which the slabs' methods were checked, the mean absolute error was 0.72 eV (21% of the mean size) in ωB97M-V, 0.85 (25%) in ωB97M(2) and 0.32 (9.4%) in CCSD(T). On the 3 that burn ligands, the mean absolute error was 1.68 eV (2.7% of the mean size) in ωB97M-V, 1.68 (2.7%) in ωB97M(2) and 0.32 (2.1%) in CCSD(T) (on the 1 that gave a value). No scored case had Rh or Ir. The double hybrid ωB97M(2) can break down on Ni and Co complexes: it gives 4.0 eV for Ni(CO)4 → Ni + 4 CO, over twice CCSD(T)'s 1.9. No scored case had Co.", "enthalpy_at_25_°C_eV": {"ωB97M-V": 31.45, "ωB97M(2)": 31.58}}}, "doses": [{"dose": "Ni(iPr-dad)2", "sum": "2 Ni(iPr-dad)2(g) + 3 Al* → Ni2Al3(s) + 15/2 CH3CCH(g) + 1/2 CH2CC* + 33/2 H2(g) + 4 C2* + 8 N*", "steps": [{"step": "Ni(iPr-dad)2(g) → Ni(iPr-dad)2*", "times": "2", "rev-vdW-DF2": [-2.54, 0.0, 3.6, 3.6, 3.6], "r²SCAN+rVV10": [-2.68, 0.0, 3.6, 3.6, 3.6], "optB88-vdW": [-2.77, 0.0, 3.6, 3.6, 3.6], "RPBE": [-0.09, 0.0, -2.2, -2.3, -2.2]}, {"step": "Ni(iPr-dad)2* → Ni(iPr-dad)* + CH3CH(CH3)NCHCHNC(CH3)CH3* + H*", "times": "2", "note": "No minimum was found for Ni(CH3CH(CH3)NCHCHNC(CH3)CH3)(iPr-dad)*, whose pieces stand for it.", "rev-vdW-DF2": [-4.28, 1.04, 1.9, 3.7, 4.9], "r²SCAN+rVV10": [-4.31, 1.19, 0.4, 2.4, 3.8], "optB88-vdW": [-4.3, 1.02, 2.2, 3.9, 5.1], "RPBE": [-4.1, 1.03, 2.0, 3.7, 4.9], "bonds_at_the_saddle": "C–H 1.78 Å", "log10_prefactor": 12.8}, {"step": "Ni(iPr-dad)* → Ni* + iPr-dad*", "times": "2", "note": "Its lowest proposed path had no saddle. Any further barrier is the height of a pose on that path over the lowest one.", "rev-vdW-DF2": [-0.15, 7.6, 8.6, 9.2], "r²SCAN+rVV10": [0.03, 0.6, 7.1, 8.1, 8.9], "optB88-vdW": [-0.18, 0.51, 8.1, 8.9, 9.6], "RPBE": [-0.13, 7.6, 8.6, 9.3], "log10_prefactor": 13.4}, {"step": "iPr-dad* → CH3CH(CH3)NCHCH* + CH3CH(CH3)N*", "times": "2", "rev-vdW-DF2": [-1.13, 0.95, 3.9, 5.6, 6.8], "r²SCAN+rVV10": [-1.28, 0.99, 3.4, 5.2, 6.5], "optB88-vdW": [-1.24, 0.86, 4.8, 6.4, 7.5], "RPBE": [-1.36, 0.92, 4.2, 5.8, 7.0], "bonds_at_the_saddle": "N–C 2.10 Å", "log10_prefactor": 13.9}, {"step": "CH3CH(CH3)NCHCHNC(CH3)CH3* → CH3C(CH3)NCHCH* + CH3CH(CH3)N*", "times": "2", "rev-vdW-DF2": [-0.45, 1.16, 1.5, 3.6, 5.0], "r²SCAN+rVV10": [-0.57, 1.23, 0.8, 3.0, 4.5], "optB88-vdW": [-0.51, 1.1, 2.2, 4.1, 5.5], "RPBE": [-0.54, 1.14, 1.8, 3.8, 5.2], "bonds_at_the_saddle": "C–N 2.16 Å", "log10_prefactor": 13.8}, {"step": "CH3CH(CH3)NCHCH* → CH3CH(CH3)N* + C2H2*", "times": "2", "rev-vdW-DF2": [-0.52, 1.29, 0.1, 2.3, 3.9], "r²SCAN+rVV10": [-0.64, 1.26, 0.5, 2.7, 4.2], "optB88-vdW": [-0.6, 1.27, 0.3, 2.5, 4.1], "RPBE": [-0.19, 1.57, -2.8, 0.0, 1.9], "bonds_at_the_saddle": "C–N 2.00 Å", "log10_prefactor": 13.7}, {"step": "CH3C(CH3)NCHCH* → CH3C(CH3)N* + C2H2*", "times": "2", "rev-vdW-DF2": [-0.96, 0.93, 5.4, 7.1, 8.3], "r²SCAN+rVV10": [-1.13, 0.84, 6.4, 7.9, 9.0], "optB88-vdW": [-1.03, 0.85, 6.2, 7.8, 8.9], "RPBE": [-0.82, 0.66, 8.3, 9.4, 10.3], "bonds_at_the_saddle": "C–N 2.31 Å", "log10_prefactor": 15.3}, {"step": "CH3CH(CH3)N* → CH3C(CH3)N* + H*", "times": "6", "rev-vdW-DF2": [0.11, 0.64, 7.5, 8.4, 9.1], "r²SCAN+rVV10": [0.1, 0.74, 6.4, 7.6, 8.4], "optB88-vdW": [0.08, 0.63, 7.6, 8.6, 9.2], "RPBE": [0.19, 0.56, 8.3, 9.1, 9.7], "bonds_at_the_saddle": "C–H 1.60 Å", "log10_prefactor": 14.1}, {"step": "CH3C(CH3)N* → CH3CCH3* + N*", "times": "8", "rev-vdW-DF2": [-0.82, 0.85, 5.6, 7.1, 8.1], "r²SCAN+rVV10": [-0.92, 0.75, 6.6, 7.9, 8.9], "optB88-vdW": [-0.91, 0.75, 6.5, 7.9, 8.8], "RPBE": [-0.93, 0.75, 6.6, 7.9, 8.9], "bonds_at_the_saddle": "C–N 2.47 Å", "log10_prefactor": 14.5}, {"step": "CH3CCH3* → CH3CCH2* + H*", "times": "8", "rev-vdW-DF2": [0.09, 1.07, 3.1, 4.9, 6.1], "r²SCAN+rVV10": [-0.04, 1.1, 2.8, 4.6, 5.9], "optB88-vdW": [0.06, 1.06, 3.2, 5.0, 6.2], "RPBE": [0.32, 1.17, 2.1, 4.0, 5.4], "bonds_at_the_saddle": "C–H 1.75 Å", "log10_prefactor": 14.3}, {"step": "CH3CCH2* → CH3CCH* + H*", "times": "8", "rev-vdW-DF2": [-0.38, 8.3, 9.1, 9.8], "r²SCAN+rVV10": [-0.32, 0.6, 7.8, 8.8, 9.5], "optB88-vdW": [-0.46, 0.53, 8.5, 9.3, 9.9], "RPBE": [-0.36, 0.57, 8.1, 9.0, 9.7], "bonds_at_the_saddle": "C–H 1.75 Å", "log10_prefactor": 14.0}, {"step": "CH3CCH* → CH2CCH* + H*", "times": "1/2", "rev-vdW-DF2": [-0.08, 1.13, 2.1, 4.0, 5.3], "r²SCAN+rVV10": [-0.2, 1.1, 2.4, 4.2, 5.5], "optB88-vdW": [-0.1, 1.16, 1.7, 3.7, 5.0], "RPBE": [-0.04, 1.22, 1.2, 3.2, 4.6], "bonds_at_the_saddle": "C–H 1.63 Å", "log10_prefactor": 13.9}, {"step": "CH2CCH* → CH2CC* + H*", "times": "1/2", "rev-vdW-DF2": [0.5, 1.57, -1.8, 0.9, 2.8], "r²SCAN+rVV10": [0.51, 1.62, -2.3, 0.5, 2.4], "optB88-vdW": [0.44, 1.55, -1.6, 1.1, 3.0], "RPBE": [0.54, 1.62, -2.3, 0.5, 2.4], "bonds_at_the_saddle": "C–H 1.98 Å", "log10_prefactor": 14.7}, {"step": "CH3CCH* → CH3CCH(g)", "times": "15/2", "rev-vdW-DF2": [2.66, 2.66, -10.2, -5.4, -2.0], "r²SCAN+rVV10": [2.8, 2.8, -11.7, -6.6, -3.0], "optB88-vdW": [2.72, 2.72, -10.8, -5.9, -2.4], "RPBE": [1.87, 1.87, -1.8, 1.6, 3.9], "log10_prefactor": 18.0}, {"step": "C2H2* → CHC* + H*", "times": "4", "rev-vdW-DF2": [0.66, 1.6, -2.4, 0.4, 2.4], "r²SCAN+rVV10": [0.63, 1.61, -2.5, 0.3, 2.2], "optB88-vdW": [0.65, 1.6, -2.4, 0.4, 2.3], "RPBE": [0.62, 1.63, -2.7, 0.1, 2.1], "bonds_at_the_saddle": "C–H 1.86 Å", "log10_prefactor": 14.4}, {"step": "CHC* → C2* + H*", "times": "4", "rev-vdW-DF2": [0.35, 1.04, 3.2, 5.0, 6.2], "r²SCAN+rVV10": [0.42, 1.04, 3.2, 4.9, 6.2], "optB88-vdW": [0.23, 0.98, 3.9, 5.5, 6.7], "RPBE": [0.44, 1.13, 2.2, 4.2, 5.5], "bonds_at_the_saddle": "C–H 1.71 Å", "log10_prefactor": 14.1}, {"step": "2 H* → H2*", "times": "33/2", "rev-vdW-DF2": [0.8, 1.05, 2.4, 4.2, 5.6], "r²SCAN+rVV10": [0.92, 1.19, 0.9, 3.0, 4.5], "optB88-vdW": [0.87, 1.13, 1.5, 3.5, 5.0], "RPBE": [0.73, 1.05, 2.3, 4.2, 5.6], "bonds_at_the_saddle": "H–H 0.92 Å", "log10_prefactor": 13.4}, {"step": "H2* → H2(g)", "times": "33/2", "rev-vdW-DF2": [0.05, 0.05, 11.5, 11.4, 11.3], "r²SCAN+rVV10": [0.05, 0.05, 11.5, 11.4, 11.3], "optB88-vdW": [0.06, 0.06, 11.3, 11.3, 11.2], "RPBE": [-0.01, 0.0, 12.1, 11.9, 11.8], "log10_prefactor": 11.8}, {"step": "Ni* → Ni(s)", "times": "2", "reaction_energy_eV": {"rev-vdW-DF2": 0.06, "r²SCAN+rVV10": -0.2, "optB88-vdW": 0.13, "RPBE": 0.2}}, {"step": "2/3 Ni(s) + Al* → 1/3 Ni2Al3(s)", "times": "3", "reaction_energy_eV": {"rev-vdW-DF2": -0.96, "r²SCAN+rVV10": -1.05, "optB88-vdW": -0.91, "RPBE": -0.89}}]}, {"dose": "Al(C2H5)3", "sum": "3 Al(C2H5)3(g) + 1/2 CH2CC* + 4 C2* + 8 N* → 3 Al* + 1/2 CH3CCH(g) + 9 C2H4(g) + 8 HCN(g)", "steps": [{"step": "Al(C2H5)3(g) → Al(C2H5)2* + C2H5*", "times": "3", "note": "No minimum was found for Al(C2H5)3*, whose pieces stand for it.", "rev-vdW-DF2": [-2.13, 0.0, 4.9, 4.8, 4.8], "r²SCAN+rVV10": [-2.35, 0.0, 4.9, 4.8, 4.8], "optB88-vdW": [-2.16, 0.0, 4.9, 4.8, 4.8], "RPBE": [-1.03, 0.0, 4.9, 4.8, 4.8]}, {"step": "Al(C2H5)2* → Al(C2H5)* + C2H5*", "times": "3", "rev-vdW-DF2": [-0.64, 0.02, 12.1, 12.2, 12.2], "r²SCAN+rVV10": [-0.6, 0.07, 11.6, 11.7, 11.8], "optB88-vdW": [-0.69, 0.0, 12.3, 12.3, 12.3], "RPBE": [-0.8, 0.0, 12.4, 12.4, 12.4], "bonds_at_the_saddle": "Al–C 2.49 Å", "log10_prefactor": 12.3}, {"step": "Al(C2H5)* → Al* + C2H5*", "times": "3", "rev-vdW-DF2": [-0.3, 0.7, 5.5, 6.7, 7.6], "r²SCAN+rVV10": [-0.27, 0.79, 4.5, 6.0, 7.0], "optB88-vdW": [-0.3, 0.75, 5.0, 6.3, 7.3], "RPBE": [-0.11, 0.97, 2.7, 4.5, 5.7], "bonds_at_the_saddle": "Al–C 2.43 Å", "log10_prefactor": 12.9}, {"step": "C2H5* → C2H4* + H*", "times": "9", "rev-vdW-DF2": [-0.2, 1.25, 0.9, 3.0, 4.5], "r²SCAN+rVV10": [-0.19, 1.35, -0.2, 2.1, 3.7], "optB88-vdW": [-0.26, 1.23, 1.1, 3.2, 4.6], "RPBE": [-0.14, 1.29, 0.4, 2.6, 4.2], "bonds_at_the_saddle": "C–H 2.02 Å", "log10_prefactor": 14.0}, {"step": "C2H4* → C2H4(g)", "times": "9", "rev-vdW-DF2": [1.66, 1.66, -0.6, 2.4, 4.4], "r²SCAN+rVV10": [1.77, 1.77, -1.8, 1.4, 3.6], "optB88-vdW": [1.71, 1.71, -1.1, 2.0, 4.1], "RPBE": [1.17, 1.17, 4.6, 6.7, 8.1], "log10_prefactor": 16.9}, {"step": "CH2CC* + H* → CH2CCH*", "times": "1/2", "rev-vdW-DF2": [-0.5, 1.06, 2.1, 4.1, 5.4], "r²SCAN+rVV10": [-0.51, 1.11, 1.6, 3.6, 5.1], "optB88-vdW": [-0.44, 1.11, 1.6, 3.7, 5.1], "RPBE": [-0.54, 1.08, 1.9, 3.9, 5.3], "bonds_at_the_saddle": "C–H 1.98 Å", "log10_prefactor": 13.4}, {"step": "CH2CCH* + H* → CH3CCH*", "times": "1/2", "rev-vdW-DF2": [0.08, 1.21, 0.2, 2.4, 4.0], "r²SCAN+rVV10": [0.2, 1.3, -0.8, 1.6, 3.3], "optB88-vdW": [0.1, 1.27, -0.4, 1.9, 3.5], "RPBE": [0.04, 1.26, -0.3, 2.0, 3.6], "bonds_at_the_saddle": "C–H 1.63 Å", "log10_prefactor": 13.0}, {"step": "CH3CCH* → CH3CCH(g)", "times": "1/2", "values": "as above"}, {"step": "C2* + H* → CHC*", "times": "4", "rev-vdW-DF2": [-0.35, 0.69, 5.4, 6.7, 7.6], "r²SCAN+rVV10": [-0.42, 0.62, 6.1, 7.3, 8.1], "optB88-vdW": [-0.23, 0.74, 4.8, 6.2, 7.2], "RPBE": [-0.44, 0.69, 5.4, 6.7, 7.6], "bonds_at_the_saddle": "C–H 1.71 Å", "log10_prefactor": 12.8}, {"step": "CHC* + H* → C2H2*", "times": "4", "rev-vdW-DF2": [-0.66, 0.93, 3.1, 4.8, 6.0], "r²SCAN+rVV10": [-0.63, 0.98, 2.6, 4.4, 5.7], "optB88-vdW": [-0.65, 0.95, 2.9, 4.6, 5.8], "RPBE": [-0.62, 1.01, 2.3, 4.1, 5.4], "bonds_at_the_saddle": "C–H 1.86 Å", "log10_prefactor": 13.0}, {"step": "C2H2* + H* → CH2CH*", "times": "4", "rev-vdW-DF2": [0.34, 0.99, 2.4, 4.3, 5.6], "r²SCAN+rVV10": [0.28, 0.98, 2.5, 4.3, 5.6], "optB88-vdW": [0.43, 1.04, 1.8, 3.8, 5.2], "RPBE": [0.31, 0.97, 2.6, 4.4, 5.7], "bonds_at_the_saddle": "C–H 1.81 Å", "log10_prefactor": 13.0}, {"step": "CH2CH* → CH2* + CH*", "times": "4", "rev-vdW-DF2": [-1.19, 1.16, 2.1, 4.2, 5.7], "r²SCAN+rVV10": [-1.31, 1.07, 3.0, 4.9, 6.3], "optB88-vdW": [-1.26, 1.09, 2.9, 4.8, 6.2], "RPBE": [-1.32, 1.07, 3.0, 5.0, 6.3], "bonds_at_the_saddle": "C–C 2.40 Å", "log10_prefactor": 14.4}, {"step": "CH2* + N* → CH2N*", "times": "8", "rev-vdW-DF2": [1.19, 2.28, -10.5, -6.3, -3.3], "r²SCAN+rVV10": [1.33, 2.3, -10.7, -6.5, -3.5], "optB88-vdW": [1.28, 2.27, -10.4, -6.2, -3.3], "RPBE": [1.25, 2.3, -10.7, -6.5, -3.5], "bonds_at_the_saddle": "C–N 2.39 Å", "log10_prefactor": 13.8}, {"step": "CH2N* → HCN* + H*", "times": "8", "rev-vdW-DF2": [0.16, 1.25, 1.2, 3.3, 4.8], "r²SCAN+rVV10": [0.2, 1.31, 0.7, 2.9, 4.4], "optB88-vdW": [0.07, 1.22, 1.6, 3.6, 5.1], "RPBE": [0.24, 1.31, 0.6, 2.8, 4.4], "bonds_at_the_saddle": "C–H 1.92 Å", "log10_prefactor": 14.4}, {"step": "HCN* → HCN(g)", "times": "8", "rev-vdW-DF2": [2.47, 2.47, -8.6, -4.1, -0.9], "r²SCAN+rVV10": [2.66, 2.66, -10.7, -5.8, -2.4], "optB88-vdW": [2.54, 2.54, -9.4, -4.7, -1.5], "RPBE": [1.73, 1.73, -0.8, 2.4, 4.6], "log10_prefactor": 17.6}, {"step": "CH* + H* → CH2*", "times": "4", "rev-vdW-DF2": [0.58, 1.8, -5.9, -2.6, -0.2], "r²SCAN+rVV10": [0.78, 1.95, -7.5, -3.9, -1.3], "optB88-vdW": [0.6, 1.87, -6.7, -3.2, -0.8], "RPBE": [0.43, 1.81, -6.0, -2.7, -0.3], "bonds_at_the_saddle": "C–H 1.60 Å", "log10_prefactor": 13.3}]}]}, "competing_reactions": {"fastest_steps_of_each_reactant_and_ligand": {"Ni(iPr-dad)2*": [{"step": "Ni(iPr-dad)2* → Ni(iPr-dad)* + CH3CH(CH3)NCHCHNC(CH3)CH3* + H*", "values": "as above"}, {"step": "Ni(iPr-dad)2* → Ni(iPr-dad)* + iPr-dad*", "note": "Its top isn't a converged saddle, but is held where a learned potential's was.", "rev-vdW-DF2": [-4.15, 0.5, 2.6, 4.0], "r²SCAN+rVV10": [-4.18, 0.95, 2.4, 4.1, 5.3], "optB88-vdW": [-4.09, 1.1, 0.8, 2.8, 4.2], "RPBE": [-4.11, 0.54, 6.8, 7.7, 8.4], "log10_prefactor": 12.5}, {"step": "Ni(iPr-dad)2* → Ni(iPr-dad)2(g)", "rev-vdW-DF2": [2.54, 2.54, -7.3, -2.6, 0.6], "r²SCAN+rVV10": [2.68, 2.68, -8.8, -3.9, -0.5], "optB88-vdW": [2.77, 2.77, -9.7, -4.6, -1.1], "RPBE": [0.09, 0.09, 13.0, 13.1, 13.1], "log10_prefactor": 19.7}], "iPr-dad*": [{"step": "iPr-dad* → CH3CH(CH3)NCHCH* + CH3CH(CH3)N*", "values": "as above"}, {"step": "iPr-dad* → CH3CH(CH3)NCHCHNC(CH3)CH3* + H*", "rev-vdW-DF2": [-0.14, 1.03, 3.8, 5.5, 6.7], "r²SCAN+rVV10": [-0.13, 1.02, 3.9, 5.6, 6.8], "optB88-vdW": [-0.21, 0.99, 4.2, 5.8, 7.0], "RPBE": [0.0, 0.89, 5.3, 6.7, 7.8], "bonds_at_the_saddle": "C–H 1.75 Å", "log10_prefactor": 14.6}, {"step": "iPr-dad* → iPr-dad(g)", "rev-vdW-DF2": [3.81, 3.81, -20.0, -13.0, -8.2], "r²SCAN+rVV10": [3.98, 3.98, -21.8, -14.6, -9.5], "optB88-vdW": [3.93, 3.93, -21.3, -14.1, -9.1], "RPBE": [1.91, 1.91, 0.2, 3.6, 6.0], "log10_prefactor": 20.4}], "C2H5*": [{"step": "C2H5* → C2H4* + H*", "values": "as above"}, {"step": "C2H5* → CH3CH* + H*", "rev-vdW-DF2": [0.01, 1.47, -1.6, 0.9, 2.6], "r²SCAN+rVV10": [0.05, 1.57, -2.6, 0.0, 1.9], "optB88-vdW": [-0.04, 1.52, -2.1, 0.5, 2.3], "RPBE": [0.02, 1.52, -2.1, 0.5, 2.3], "bonds_at_the_saddle": "C–H 1.72 Å", "log10_prefactor": 13.8}, {"step": "C2H5* → CH2* + CH3*", "rev-vdW-DF2": [-0.41, 1.93, -6.6, -3.1, -0.6], "r²SCAN+rVV10": [-0.44, 2.04, -7.7, -4.0, -1.4], "optB88-vdW": [-0.47, 1.93, -6.5, -3.1, -0.6], "RPBE": [-0.45, 1.94, -6.7, -3.2, -0.7], "bonds_at_the_saddle": "C–C 2.23 Å", "log10_prefactor": 13.9}]}, "the_precursor_alone": {"about": "One dose and purge of the precursor on the clean face at 400 °C, in rev-vdW-DF2's simulation.", "gases_given_off_less_taken_up_per_nm2": {"H2(g)": 5.2, "C2H2(g)": 0.51, "Ni(iPr-dad)2(g)": -0.46}, "left_on_each_nm2": {"N*": 1.8, "CH2CC*": 1.4, "C2*": 0.83, "CH*": 0.37, "Al*": 0.27, "C*": 0.064}, "one_of_its_routes": "Ni2Al3(s) + Ni(iPr-dad)2(g) → 3 NiAl(s) + 2 C2H2(g) + 4 CH2CC* + 10 H2(g) + 4 N*", "steps": [{"step": "Ni(iPr-dad)2(g) → Ni(iPr-dad)2*", "values": "as above"}, {"step": "Ni(iPr-dad)2* → Ni(iPr-dad)* + CH3CH(CH3)NCHCHNC(CH3)CH3* + H*", "values": "as above"}, {"step": "Ni(iPr-dad)* → Ni* + iPr-dad*", "values": "as above"}, {"step": "iPr-dad* → CH3CH(CH3)NCHCHNC(CH3)CH3* + H*", "values": "as above"}, {"step": "CH3CH(CH3)NCHCHNC(CH3)CH3* → CH3C(CH3)NCHCH* + CH3CH(CH3)N*", "times": "2", "values": "as above"}, {"step": "CH3C(CH3)NCHCH* → CH3C(CH3)N* + C2H2*", "times": "2", "values": "as above"}, {"step": "CH3CH(CH3)N* → CH3C(CH3)N* + H*", "times": "2", "values": "as above"}, {"step": "CH3C(CH3)N* → CH3CCH3* + N*", "times": "4", "values": "as above"}, {"step": "CH3CCH3* → CH3CCH2* + H*", "times": "4", "values": "as above"}, {"step": "CH3CCH2* → CH3CCH* + H*", "times": "4", "values": "as above"}, {"step": "CH3CCH* → CH2CCH* + H*", "times": "4", "values": "as above"}, {"step": "CH2CCH* → CH2CC* + H*", "times": "4", "values": "as above"}, {"step": "C2H2* → C2H2(g)", "times": "2", "rev-vdW-DF2": [2.91, 2.91, -13.5, -8.2, -4.4], "r²SCAN+rVV10": [3.1, 3.1, -15.5, -9.8, -5.8], "optB88-vdW": [2.95, 2.95, -13.9, -8.5, -4.7], "RPBE": [2.28, 2.28, -6.8, -2.7, 0.2], "log10_prefactor": 17.4}, {"step": "2 H* → H2*", "times": "10", "values": "as above"}, {"step": "H2* → H2(g)", "times": "10", "values": "as above"}, {"step": "Ni* → Ni(s)", "values": "as above"}, {"step": "Ni2Al3(s) → 2 NiAl(s) + Al*", "times": "3/2", "reaction_energy_eV": {"rev-vdW-DF2": 0.41, "r²SCAN+rVV10": 0.47, "optB88-vdW": 0.44, "RPBE": 0.33}}, {"step": "2/3 Ni(s) + Al* → 1/3 Ni2Al3(s)", "times": "3/2", "values": "as above"}]}, "by_thermodynamics": {"about": "Each reactant's most favourable overall reaction by itself or with the film, whatever its rate, among the calculated solids and this network's gases, by rev-vdW-DF2's free energy at 300 °C.", "Ni(iPr-dad)2": {"reaction": "5 Ni2Al3(s) + Ni(iPr-dad)2(g) → 11 NiAl(s) + 4 AlN(s) + 8 C(s) + 8 CH4(g)", "electronic energy, and free energy at 200, 300 and 400 °C with each gas at 1 bar, in eV": {"rev-vdW-DF2": [-15.77, -20.77, -21.67, -22.53], "r²SCAN+rVV10": [-17.01, -22.01, -22.91, -23.77], "optB88-vdW": [-16.17, -21.17, -22.06, -22.93], "RPBE": [-14.79, -19.79, -20.68, -21.55]}, "agreement": "The functionals agree on the sign at 300 °C, where they differ by up to 2.23 eV, or 10% of its mean size."}, "Al(C2H5)3": {"reaction": "Al(C2H5)3(g) → 1/4 Al4C3(s) + 3/2 C(s) + 15/4 CH4(g)", "electronic energy, and free energy at 200, 300 and 400 °C with each gas at 1 bar, in eV": {"rev-vdW-DF2": [-2.5, -4.0, -4.27, -4.53], "r²SCAN+rVV10": [-2.67, -4.17, -4.44, -4.7], "optB88-vdW": [-2.47, -3.97, -4.24, -4.5], "RPBE": [-2.22, -3.72, -3.99, -4.25]}, "agreement": "The functionals agree on the sign at 300 °C, where they differ by up to 0.45 eV, or 11% of its mean size."}}, "decomposition_in_the_gas": {"method": "Single points in Gaussian bases in our DFT code, on PBE0-D3(BJ) structures, for the single steps that a search with the learned potential OrbMol-v2 found likeliest. Saddles have transition-state theory's rates, and bonds that break without one a ceiling, from rejoining at every collision. The rates are for 10 Pa of the vapour in 100 Pa of N2, and are forward ones alone, so less is lost where the products rejoin. Surfaces, chains and routes of several steps aren't counted, and can be far faster. Against 5 measured rates of silanes' and aluminium alkyls' eliminations at high pressure, the rates were off by a mean factor of 18.1 in ωB97M-V, 19.8 in PBE0-D3(BJ) and 86.0 in r²SCAN-D4. As free-energy barriers, in ωB97M-V, 8 differences between them of over 0.2 eV (0.68 on average) were 29% off, and 100% had the right sign. So ωB97M-V missed our pass mark (tenfold, with differences under 50% off and 85% right in sign). No transition metal's rate was checked, nor the slowing at low pressure. These rates aren't in the simulation.", "Ni(iPr-dad)2": {"fastest_at_400_°C": "Ni(iPr-dad)2 → Ni(iPr-dad) + iPr-dad", "doubts": ["Some of these results are doubtful; see the notes after them."], "log10 of a ceiling on the calculated channels' forward rate per second at 200, 300 and 400 °C": {"ωB97M-V": [-4.8, -0.2, 3.0], "PBE0-D3(BJ)": [-4.6, -0.4, 2.6], "r²SCAN-D4": [-3.1, 0.8, 3.5], "ωB97M(2)": [-3.0, 1.3, 4.3]}, "notes_on_the_results": {"doubts": ["The fastest channel, Ni(iPr-dad)2 → Ni(iPr-dad) + iPr-dad, needs a change of spin, so its real rate may be lower by many powers of ten."]}}, "Al(C2H5)3": {"fastest_at_400_°C": "Al(C2H5)3 → AlH(C2H5)2 + C2H4", "log10 of the calculated channels' forward rate per second at 200, 300 and 400 °C": {"ωB97M-V": [-1.5, 1.0, 2.8], "PBE0-D3(BJ)": [-0.8, 1.6, 3.3], "r²SCAN-D4": [0.5, 2.6, 4.2], "ωB97M(2)": [-2.0, 0.6, 2.4], "CCSD(T)": [-1.8, 0.8, 2.6]}}}}, "simulated_growth": {"about": "Simulated every 25 °C. Growth is the metal's atoms a nm² in the last cycle, and counts from 0.15. It's unlimited, as in chemical vapour deposition, if it's over 30 or if a dose of the precursor by itself still deposits over a quarter as much after 200 to 1,900 s of it, on the shared steps, which lack any traps or routes that this cycle's add. That deposit may then still be changing, by tenfold or more. What one reactant deposits otherwise is named at about that share, and etching is a net loss of the metal. Such rates assume an endless supply of gas. Self-limited growth needn't be saturated, since the cycle may clear the residues that stop a reactant by itself. A window is where growth is self-limited, the metal's share of the deposit is within 9 at.% of the film's, the precursor doesn't go on depositing with its residues, and no foreign solid is named. One is named only if it's favoured at the end of every dose (in unlimited growth, of the precursor's), among the elements and the incomplete set of compounds, nearly all binary, that were calculated. The face also has to hold over one atom a nm² of each of its foreign elements, even if only in whole ligands, so a solid may be favoured within a window too. Of several, the one that gains most for each of its atoms is named, though another may be more stable. All four functionals put every checked deposition from a halide, a carbonyl or RuO4 too far uphill, by about half of its enthalpy's mean size, so a lack of growth, or etching, may be false even where they agree.", "doubt": "As the precursor lands, a ligand already lets go of much of its hold on the metal, so its binding includes that, and its first barriers aren't those of the whole molecule. Whether a search finds such a form is partly chance, and can make similar precursors' binding differ by over 2 eV. The precursor's carbon has no sink in the model's main runs, so any that stays shuts the face, and limits the growth by assumption. A lack of deposition by the precursor alone, or a window's upper end, is therefore no sign that it's stable. In the other limit, if its carbon can also become graphite with no barrier, which may be too easy, the precursor alone still stops up to 650 °C in rev-vdW-DF2. Other residues, or fragments that don't reach bare C, can still shut the face, so that is no sign of stability either.", "rev-vdW-DF2": {"outcomes": {"50 to 75 °C": "no growth of Ni2Al3", "100 °C": "no growth of Ni2Al3, with solid AlN favoured", "125 to 200 °C": "no growth of Ni2Al3, with solid AlN favoured; the co-reactant by itself, from the clean face, goes on depositing its own metal", "225 to 525 °C": "the cycles deposit an excess of the co-reactant's metal, with solid AlN favoured; the co-reactant by itself, from the clean face, goes on depositing its own metal", "550 to 650 °C": "the cycles deposit an excess of the co-reactant's metal, with solid C favoured; the co-reactant by itself, from the clean face, goes on depositing its own metal"}, "°C": [100, 150, 200, 250, 300, 350, 400], "Ni in a cycle": [0, 0, 0, 0, 0, 0, 0], "Al in a cycle": [0.0082, 0.0052, 0.33, 3.4, 140, 1300, 5800], "Ni from the precursor alone, with no sink for its carbon": [0, 0, 0, 0, 0, 0, 0], "Ni from the precursor alone, if its residues can form solids, and its carbon graphite, with no barrier": [0, 0, 0, 0, 0, 0, 0], "atoms from Al(C2H5)3 alone, in one dose after a long exposure of the clean face": [0.1, 4.1, 3.5, 52, 250, 1800, 7500], "still_changing_in_the_last_cycle": "175 and 300 °C", "C left in broken ligands by its first dose": [10, 10, 9.5, 8.2, 7.0, 6.7, 6.3], "at_200_°C_where_the_cycles_give_no_growth": {"left_on_each_nm2": {"Al*": 12, "Al(C2H5)*": 4.6, "N*": 2.1, "CH2CCH*": 1.9}}}, "r²SCAN+rVV10": {"outcomes": {"50 °C": "no growth of Ni2Al3", "75 to 125 °C": "no growth of Ni2Al3, with solid AlN favoured", "150 to 175 °C": "no growth of Ni2Al3, with solid AlN favoured; the co-reactant by itself, from the clean face, goes on depositing its own metal", "200 °C": "no growth of Ni2Al3, with solid AlN favoured", "225 to 300 °C": "no growth of Ni2Al3, with solid AlN favoured; the co-reactant by itself, from the clean face, goes on depositing its own metal", "325 to 575 °C": "the cycles deposit an excess of the co-reactant's metal, with solid AlN favoured; the co-reactant by itself, from the clean face, goes on depositing its own metal", "600 to 650 °C": "the cycles deposit an excess of the co-reactant's metal, with solid C favoured; the co-reactant by itself, from the clean face, goes on depositing its own metal"}, "°C": [100, 150, 200, 250, 300, 350, 400], "Ni in a cycle": [0, 0, 0, 0, 0, 0, 0], "Al in a cycle": [0, 0, 0, 0.042, 0.43, 5.0, 82], "Ni from the precursor alone, with no sink for its carbon": [0, 0, 0, 0, 0, 0, 0], "Ni from the precursor alone, if its residues can form solids, and its carbon graphite, with no barrier": [0, 0, 0, 0, 0, 0, 0], "atoms from Al(C2H5)3 alone, in one dose after a long exposure of the clean face": [0, 0.26, 0.11, 1.5, 1.6, 18, 110], "still_changing_in_the_last_cycle": "350 °C", "C left in broken ligands by its first dose": [11, 11, 9.7, 9.1, 7.3, 6.6, 6.0], "at_300_°C_where_the_cycles_give_no_growth": {"left_on_each_nm2": {"Al*": 6.3, "Al(C2H5)*": 2.8, "N*": 2.3, "CH*": 1.6}}}, "optB88-vdW": {"outcomes": {"50 °C": "no growth of Ni2Al3", "75 to 100 °C": "no growth of Ni2Al3, with solid AlN favoured", "125 to 175 °C": "no growth of Ni2Al3, with solid AlN favoured; the co-reactant by itself, from the clean face, goes on depositing its own metal", "200 to 525 °C": "the cycles deposit an excess of the co-reactant's metal, with solid AlN favoured; the co-reactant by itself, from the clean face, goes on depositing its own metal", "550 to 650 °C": "the cycles deposit an excess of the co-reactant's metal, with solid C favoured; the co-reactant by itself, from the clean face, goes on depositing its own metal"}, "°C": [100, 150, 200, 250, 300, 350, 400], "Ni in a cycle": [0, 0, 0, 0, 0, 0, 0], "Al in a cycle": [0.0086, 0.092, 1.9, 24, 150, 980, 3900], "Ni from the precursor alone, with no sink for its carbon": [0, 0, 0, 0, 0, 0, 0], "Ni from the precursor alone, if its residues can form solids, and its carbon graphite, with no barrier": [0, 0, 0, 0, 0, 0, 0], "atoms from Al(C2H5)3 alone, in one dose after a long exposure of the clean face": [0.082, 3.7, 6.3, 79, 220, 1400, 5400], "still_changing_in_the_last_cycle": "150 and 200 °C", "C left in broken ligands by its first dose": [11, 11, 10, 9.4, 7.6, 7.0, 6.3], "at_175_°C_where_the_cycles_give_no_growth": {"left_on_each_nm2": {"Al*": 8.9, "Al(C2H5)*": 4.6, "N*": 2.1, "CH2CCH*": 2.0}}}, "RPBE": {"outcomes": {"50 to 100 °C": "no growth of Ni2Al3", "125 °C": "no growth of Ni2Al3; the co-reactant by itself, from the clean face, goes on depositing its own metal", "150 to 175 °C": "the cycles deposit an excess of the co-reactant's metal; the co-reactant by itself, from the clean face, goes on depositing its own metal", "200 to 300 °C": "the cycles deposit an excess of the co-reactant's metal, with solid Al4C3 favoured; the co-reactant by itself, from the clean face, goes on depositing its own metal", "325 to 650 °C": "the cycles deposit an excess of the co-reactant's metal, with solid C favoured; the co-reactant by itself, from the clean face, goes on depositing its own metal"}, "°C": [100, 150, 200, 250, 300, 350, 400], "Ni in a cycle": [0, 0, 0, 0, 0, 0, 0], "Al in a cycle": [0.0073, 1.3, 6.3, 80, 39, 5.5, 14], "Ni from the precursor alone, with no sink for its carbon": [0, 0, 0, 0, 0, 0, 0], "Ni from the precursor alone, if its residues can form solids, and its carbon graphite, with no barrier": [0, 0, 0, 0, 0, 0, 0], "atoms from Al(C2H5)3 alone, in one dose after a long exposure of the clean face": [0, 1.1, 2.8, 27, 1.9, 4.5, 14], "still_changing_in_the_last_cycle": "125, 175 to 200 and 250 to 350 °C", "C left in broken ligands by its first dose": [0, 0, 0, 0, 0, 0, 0], "at_125_°C_where_the_cycles_give_no_growth": {"left_on_each_nm2": {"Al*": 12, "Al(C2H5)*": 4.0, "C2H5*": 1.9, "H*": 0.33}}}, "rev-vdW-DF2, if every adsorbate crowds every other": {"50 °C": "no growth of Ni2Al3", "75 °C": "no growth of Ni2Al3, with solid Al4C3 favoured", "100 to 175 °C": "no growth of Ni2Al3, with solid AlN favoured", "200 to 250 °C": "no growth of Ni2Al3, with solid AlN favoured; the co-reactant by itself, from the clean face, goes on depositing its own metal", "275 to 525 °C": "the cycles deposit an excess of the co-reactant's metal, with solid AlN favoured; the co-reactant by itself, from the clean face, goes on depositing its own metal", "550 to 650 °C": "the cycles deposit an excess of the co-reactant's metal, with solid C favoured; the co-reactant by itself, from the clean face, goes on depositing its own metal"}}, "one_simulated_cycle": {"about": "Cycle 100 of rev-vdW-DF2's simulation at 400 °C, on each nm². Only the largest amounts are given.", "doses": [{"dose": "Ni(iPr-dad)2", "gases_given_off_less_taken_up": {"H2(g)": 0.031, "C2H2(g)": 0.0087}, "left_after_its_purge": {"Al*": 12, "CH*": 2.0, "N*": 1.8, "C*": 0.2, "C2*": 0.12}, "change_in_solids": {"Al(s)": 0.044}}, {"dose": "Al(C2H5)3", "gases_given_off_less_taken_up": {"C2H4(g)": 17000, "H2(g)": 8700, "Al(C2H5)3(g)": -5800, "C2H2(g)": 54, "C2H6(g)": 30, "CH3CCH(g)": 0.24}, "left_after_its_purge": {"Al*": 12, "CH*": 2.1, "N*": 1.8, "C*": 0.13, "C2*": 0.13}, "change_in_solids": {"Al(s)": 5800}}]}, "simulated_window_up_to_400_°C": {"rev-vdW-DF2": "none", "r²SCAN+rVV10": "none", "optB88-vdW": "none", "RPBE": "none", "agreement": "No functional has one.", "rev-vdW-DF2, if every adsorbate crowds every other": "none"}}